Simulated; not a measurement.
{"formula": "Zr3Ir", "space_group": "Cmcm", "property": "optical response and colour of a metal", "method": {"name": "r²SCAN", "program": "dft", "known_error": "In our tests on 21 metals, its reflectance near 633 nm missed the measured one by 4 percentage points in the median, but by 19 to 28 in copper, TiN and AuAl₂, and in an earlier test by 38 in VN."}, "notes": ["The spectrum is that of independent particles, without local fields or spin–orbit coupling. The free electrons' damping isn't calculated, but taken as 0.1 eV. The transitions between bands are smeared by 0.1 eV, and their lifetimes, which would smooth peaks and dips, are left out.", "A reflectance is a flat surface's at normal incidence, and the colour is that of its mirror reflection in daylight. They and ε are means over polarisations. The film is free-standing and has that mean ε, and the sunlight is AM1.5G. The sphere is far smaller than the wavelength, and a value for a range is a mean over photon energy.", "The lowest plasmon is taken as the first energy at which ε₁ rises through zero with an ε₂ under 2, or under 5 if that zero is sharp. The strongest peak of energy loss can lie far higher. Over 8 eV ε₁ often grazes zero, so the plasmon can be many eV wide, and another zero could have counted. Its energy hasn't been tested against measurement."], "caution": "The crystal's structure or ground state is in some doubt; see the notes after the results.", "values": {"unscreened_plasma_energy_of_free_electrons_eV": 3.14, "least_unscreened_plasma_energy_over_polarisations_eV": 2.73, "polarisation_of_plasmon_and_onset": "along a", "lowest_plasmon_eV": 14.59, "interband_onset_eV": null, "reflectance_percent": {"450 nm": 55, "550 nm": 57, "633 nm": 59, "650 nm": 59}, "permittivity_at_633_nm": {"ε1": -3.1, "ε2": 23}, "interband_ε2": {"0.5 eV": 95, "0.75 eV": 66, "1 eV": 48, "1.25 eV": 39, "1.5 eV": 33, "2 eV": 22, "3 eV": 15, "5 eV": 11}, "plasmonic_quality_−ε1/ε2_at_633_nm": 0.14, "colour_CIELAB": {"L*": 80, "a*": 0, "b*": 2, "C*": 2}, "sunlight_absorbed_by_an_opaque_piece_percent": 38, "daylight_through_a_10_nm_film_percent": 20, "width_of_hyperbolic_range_eV": 0.0, "absorption_of_a_small_sphere_in_water_um2_per_um3": {"400 to 700 nm": 14, "700 to 1350 nm": 4.0}, "mean_interband_ε2_from_800_to_2500_nm": 53}, "structure": {"cell": {"a": 3.347, "b": 10.865, "c": 9.318}, "sites": [["Zr", "4c", 0, 0.0789, 0.25], ["Zr", "8f", 0, 0.3672, 0.0499], ["Ir", "4c", 0, 0.7769, 0.25]], "relaxed_in": "r²SCAN", "starting_structure": "a calculated one from the Alexandria database"}, "ground_state": {"method": "r²SCAN", "program": "dft", "energy_above_hull_meV_per_atom": 46, "magnetic_order": "none"}, "notes_on_the_results": {"notes": ["The free electrons' plasma energy is 3.14 eV (3.8 along a, 2.7 along b and 2.8 along c). The plasmon is given for light polarised along a, where the crystal conducts best. With the transitions between bands, the lowest plasmon lies at 14.59 eV, where that polarisation's ε₁ rises through zero and ε₂, with the free electrons' part, is 1.2.", "For light polarised along a, the ε₂ of the transitions between bands is already over 1 at 0.3 eV, the lowest energy that is looked at, so no onset is given. A clear window, in which it stays under 1 just above the plasmon, is looked for only where the plasmon lies under 5 eV.", "At 633 nm, by axis, ε is −5.9 + 25i along a, −3.7 + 21i along b and 0.22 + 23i along c. Depending on the polarisation, it reflects 62% along a, 58% along b and 56% along c, a contrast of 6 points.", "The absorption of a small sphere of it in water has no strong, clear peak between 0.5 and 5 eV, but rises to 50 μm² per μm³ by 5 eV. The sphere's plasmon needs ε₁ near −3.5 and a small ε₂.", "From 1.11 eV to 1.58 eV, ε₁ is negative for one polarisation and positive for another, and that is the widest of several such stretches. But to count as hyperbolic it has to be larger in size than ε₂ in both, and no such range is 0.05 eV wide. Within that stretch it comes nearest at 1.29 eV, where ε is −9.8 + 48i along a, −5.5 + 35i along b and 2.3 + 34i along c.", "The remaining notes are on the crystal's structure and ground state.", "Another structure of this formula, a measured one (COD 2020030) in space group I-42m, lies 45 meV per atom below the crystal."]}, "run_times": {"this_property": ["r²SCAN single point with independent-particle optics (8 atoms, 432 k-points, 216-point k-mesh for the optics, 143 bands, k·p interpolation between the k-points): 3.1 min on 4 vCPUs (Intel Xeon)."]}}